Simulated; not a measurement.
{"formula": "Tl3GdI6", "space_group": "C2", "property": "Mössbauer parameters", "of": {"nucleus": "155Gd"}, "method": {"name": "r²SCAN+rVV10", "program": "dft", "known_error": "In our tests its isomer shifts missed 17 measured ones by 0.02 mm/s on average, of a range of 0.7."}, "notes": ["The parameters are for atoms at rest. Velocities are for the γ ray of 86.5 keV. The coupling is eQVzz, for the ground level's tabulated quadrupole moment Q of +1270 mb (Stone, IAEA, INDC(NDS)-0833, 2021).", "The isomer shift is against a source in SmPd₃, from the density at the nucleus by a straight line that is fitted to the measured shifts of 17 sites. Thirteen of those sites are in closely related silicides, and none is in an oxide. In our tests on three metals, Vzz was 0.4 to 1.6 times the measured one.", "Spin–orbit coupling is left out, which can move the gradients at and beside Tl, Gd and I. In our tests it moved some heavy elements' by next to nothing, and Bi's in Bi₂Se₃ by over half.", "The gradients are those of the magnetic state, whose order, uneven filling of the orbitals or slight distortion can give a site a gradient or an asymmetry that the structure's symmetry forbids.", "The remaining notes are on the crystal's structure and ground state.", "Without spin–orbit coupling, the gap in r²SCAN+rVV10 of a halide of Tl or Pb is typically about 10% too narrow.", "With spin–orbit coupling a gap in r²SCAN+rVV10 is usually too narrow, so it needn't be nearer the real one than the gap without.", "r²SCAN+rVV10 can choose the wrong magnetic order, or give one to a crystal that really has none."], "caution": "The crystal's structure or ground state is in some doubt; see the notes after the results.", "structure": {"cell": {"a": 8.316, "b": 14.651, "c": 7.92, "beta": 112.74}, "sites": [["Tl", "2a", 0, 0, 0], ["Tl", "2a", 0, 0.341, 0], ["Tl", "2b", 0, 0.8455, 0.5], ["Gd", "2a", 0, 0.669, 0], ["I", "4c", 0.2166, 0.6677, 0.7619], ["I", "4c", 0.2446, 0.8148, 0.2469], ["I", "4c", 0.2369, 0.5244, 0.2523]], "relaxed_in": "r²SCAN+rVV10", "starting_structure": "a calculated one, made by putting other elements into a structure from the Materials Project or the Crystallography Open Database and relaxing it with the learned potential PET-OMat"}, "values": {"sites": {"Gd": {"isomer_shift_mm_per_s": 0.54, "quadrupole_coupling_mm_per_s": 0.38, "Vzz_1e21_V_per_m2": 0.87, "asymmetry": 0.43, "Vzz_axis": "along b"}}}, "ground_state": {"method": "r²SCAN+rVV10", "program": "dft", "energy_above_hull_meV_per_atom": 27, "magnetic_order": "ferromagnetic", "kind_of_order_is_decided_in_this_method": false}, "notes_on_the_results": {"notes": ["No hyperfine field is given, since in our tests at Eu and Gd its contact part was 3 to 8 times the whole measured field.", "The remaining notes are on the crystal's structure and ground state.", "The magnetic order is undecided, since the lowest states are too close to rank with confidence. The spins lie 7.9 Å or more apart and hardly couple, so they would be paramagnetic at all but the lowest temperatures."]}, "run_times": {"this_property": ["r²SCAN+rVV10 single point with electric field gradients (10 atoms, 96 k-points, spin-polarised): 2.2 min on 16 vCPUs (Intel Xeon)."]}}